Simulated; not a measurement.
{"formula": "Mg3Ru2IrSn3", "space_group": "P-62m", "property": "plasma frequency and Fermi velocity", "method": {"name": "r²SCAN", "program": "The DFT code and BoltzTraP2 26.3.1", "known_error": "In our tests on 28 metals, its plasma frequencies missed the measured ones by 13% in the median and were mostly too high, most of all in the magnets Fe and FeSn, at 1.7 and 2.6 times the measured."}, "notes": ["BoltzTraP2 interpolated the bands from 756 irreducible k-points. The sums over the Fermi surface are at 300 K, without spin–orbit coupling. The plasma frequency is Drude's, unscreened. All electrons are taken to have one mean free path λ, which isn't calculated. Correlations that make electrons heavier are left out."], "structure": {"cell": {"a": 7.477, "c": 3.251}, "sites": [["Mg", "3f", 0.2755, 0, 0], ["Ru", "2c", "1/3", "2/3", 0], ["Ir", "1b", 0, 0, 0.5], ["Sn", "3g", 0.6217, 0, 0.5]], "relaxed_in": "r²SCAN", "starting_structure": "a calculated one from the Alexandria database"}, "values": {"plasma_frequency_eV": 3.73, "rms_fermi_velocity_1e5_m_per_s": 4.66, "resistivity_times_mean_free_path_1e-16_ohm_m2": 17.5, "lowest_plasma_frequency_eV": 3.14, "highest_plasma_frequency_eV": 4.0, "resistivity_times_mean_free_path_along_best_axis_1e-16_ohm_m2": 15.7, "resistivity_times_mean_free_path_along_worst_axis_1e-16_ohm_m2": 22.9}, "ground_state": {"method": "r²SCAN", "program": "dft", "energy_above_hull_meV_per_atom": 113, "magnetic_order": "none"}, "notes_on_the_results": {"notes": ["The plasma frequency is 4.00 eV in the ab plane and 3.14 along c, with a root mean square of 3.73. On their own k-mesh, these sums have 0.43 states per eV and atom at the Fermi level.", "The resistivity times λ is 15.7 × 10⁻¹⁶ Ω m² in the ab plane and 22.9 along c, with a harmonic mean of 17.5."]}, "run_times": {"this_property": ["r²SCAN single point with band energies, 2 runs (9 atoms, 324 k-points): 29 s (bands at 64 k-points) and 39 s (bands at 132 k-points) on 4 vCPUs (Intel Xeon).", "r²SCAN single point with band energies, 5 runs (9 atoms, 324 k-points): from 12 s (bands at 300 k-points) to 30 s (bands at 320 k-points) on 16 vCPUs, summing to 91 s.", "BoltzTraP2, band interpolation and Boltzmann transport, 4 runs (9 atoms): from 5 s (5 bands, 64 irreducible k-points) to 11 s (6 bands, 756 irreducible k-points) on 4 vCPUs (AMD EPYC), summing to 29 s.", "Together these used 31 vCPU-minutes."]}}